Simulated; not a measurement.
{"formula": "MgCu6Al8", "space_group": "R-3", "property": "plasma frequency and Fermi velocity", "method": {"name": "r²SCAN", "program": "The DFT code and BoltzTraP2 26.3.1", "known_error": "In our tests on 28 metals, its plasma frequencies missed the measured ones by 13% in the median and were mostly too high, most of all in the magnets Fe and FeSn, at 1.7 and 2.6 times the measured."}, "notes": ["BoltzTraP2 interpolated the bands from 9736 irreducible k-points. The sums over the Fermi surface are at 300 K, without spin–orbit coupling. The plasma frequency is Drude's, unscreened. All electrons are taken to have one mean free path λ, which isn't calculated. Correlations that make electrons heavier are left out."], "values": {"plasma_frequency_eV": 5.2, "rms_fermi_velocity_1e5_m_per_s": 7.88, "resistivity_times_mean_free_path_1e-16_ohm_m2": 15.8, "lowest_plasma_frequency_eV": 5.17, "highest_plasma_frequency_eV": 5.22, "resistivity_times_mean_free_path_along_best_axis_1e-16_ohm_m2": 14.8, "resistivity_times_mean_free_path_along_worst_axis_1e-16_ohm_m2": 16.3}, "structure": {"cell": {"a": 7.213, "c": 14.791}, "sites": [["Mg", "3a", 0, 0, 0], ["Cu", "18f", 0.0001, 0.3406, 0.9489], ["Al", "6c", 0, 0, 0.3343], ["Al", "18f", 0.0007, 0.6651, 0.8819]], "relaxed_in": "r²SCAN", "starting_structure": "a calculated one from the Alexandria database"}, "ground_state": {"method": "r²SCAN", "program": "dft", "energy_above_hull_meV_per_atom": 35, "magnetic_order": "none"}, "notes_on_the_results": {"notes": ["The plasma frequency is 5.22 eV in the ab plane and 5.17 along c, with a root mean square of 5.20. On their own k-mesh, these sums have 0.25 states per eV and atom at the Fermi level.", "The resistivity times λ is 16.3 × 10⁻¹⁶ Ω m² in the ab plane and 14.8 along c, with a harmonic mean of 15.8."]}, "run_times": {"this_property": ["r²SCAN single point with band energies, 25 runs (15 atoms, 6×6×6 k-mesh): from 12 s (bands at 320 k-points) to 70 s (bands at 885 k-points) on 16 vCPUs, summing to 13 min.", "BoltzTraP2, band interpolation and Boltzmann transport, 4 runs (15 atoms, 6 bands): from 8 s (60 irreducible k-points) to 15 s (1,342 irreducible k-points) on 4 vCPUs (AMD EPYC), summing to 44 s.", "BoltzTraP2, band interpolation and Boltzmann transport, 2 runs (15 atoms, 6 bands): 32 s (3,386 irreducible k-points) and 4.8 min (9,736 irreducible k-points) on 32 vCPUs (AMD EPYC).", "Together these used 6.4 vCPU-hours."]}}